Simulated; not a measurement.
{"formula": "Na3H2Cl", "space_group": "P-3m1", "property": "effective masses", "method": {"name": "r²SCAN without spin–orbit coupling or phonons, as the bare bands' conductivity masses, averaged over each edge's carriers at 300 K", "program": "The DFT code and BoltzTraP2 26.3.1", "known_error": "We have no test on bands as narrow as its holes', whose masses depend strongly on the functional, and whose real carriers often hop as small polarons, while in our tests the electrons' masses of 12 semiconductors were 8% off HSE06's."}, "notes": ["A carrier's mass is the harmonic mean over directions.", "The distance to the next band is the least at one k-point, among the states within 0.1 eV of the edge.", "Coordinates of k are in the reciprocal axes of the conventional cell.", "The remaining notes are on the crystal's structure and ground state.", "The gap in r²SCAN is typically 20 to 30% too narrow, by our tests."], "structure": {"cell": {"a": 3.637, "c": 8.894}, "sites": [["Na", "1a", 0, 0, 0], ["Na", "2d", "1/3", "2/3", 0.3056], ["H", "2d", "1/3", "2/3", 0.8477], ["Cl", "1b", 0, 0, 0.5]], "relaxed_in": "r²SCAN", "starting_structure": "a calculated one from the Open Quantum Materials Database"}, "values": {"electron_mass_mₑ": 0.59, "electron_masses_by_direction_mₑ": {"in the ab plane": 0.5, "along c": 0.91}, "electron_density_of_states_mass_mₑ": 1.5, "effective_density_of_conduction_states_at_300_K_per_cm3": 4.5e+19, "conduction_bottom_at": "M", "distance_to_the_next_conduction_band_eV": 0.77, "hole_mass_mₑ": 3.8, "hole_masses_by_direction_mₑ": {"in the ab plane": 2.9, "along c": 12}, "hole_density_of_states_mass_mₑ": 15, "effective_density_of_valence_states_at_300_K_per_cm3": 1.4e+21, "valence_top_at": "near k = (0.25, 0.31, 0.34)", "distance_to_the_next_valence_band_eV": 0.0}, "ground_state": {"method": "r²SCAN", "program": "dft", "energy_above_hull_meV_per_atom": 38, "magnetic_order": "none"}, "run_times": {"this_property": ["r²SCAN single point with band energies, 6 runs (6 atoms, 144 k-points): from 7 s (bands at 1 k-point) to 16 s (bands at 320 k-points) on 4 vCPUs (Intel Xeon), summing to 67 s.", "BoltzTraP2, band interpolation and Boltzmann transport (6 atoms, 3 bands, 562 irreducible k-points): 8 s on 4 vCPUs (AMD EPYC).", "Together these used 5.0 vCPU-minutes."]}}